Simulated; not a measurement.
{"formula": "Gd5Si3", "space_group": "P6_3/mcm", "property": "relaxed structure and ground state", "method": {"name": "revPBE", "program": "dft", "in_general": "The crystal is relaxed with density functional theory in a plane-wave PAW code, using revPBE, a GGA functional, with spin. DFT starts from a learned potential's guess (PET-MAD or PET-OMat) where that lies near the starting structure, and from the starting structure too where the guess goes far. A few collinear magnetic orders are tried wherever a moment survives, and the relaxation keeps the starting symmetry unless such an order lowers it. All this is at 0 K, for perfectly ordered crystals, without zero-point energy, spin–orbit coupling, a Hubbard U or long-range dispersion forces."}, "structure": {"cell": {"a": 8.646, "c": 6.445}, "sites": [["Gd", "4d", "1/3", "2/3", 0], ["Gd", "6g", 0.2592, 0, 0.25], ["Si", "6g", 0.6137, 0, 0.25]], "relaxed_in": "revPBE", "starting_structure": "a measured one from the Crystallography Open Database", "before_relaxation": {"space_group": "P6_3/mcm", "cell": {"a": 8.513, "c": 6.421}, "sites": [["Gd", "4d", "1/3", "2/3", 0], ["Gd", "6g", 0.2424, 0, 0.25], ["Si", "6g", 0.6044, 0, 0.25]]}}, "values": {"volume_Å3_per_atom": 26.08, "density_g_per_cm3": 6.93, "formation_energy_eV_per_atom": -0.665, "band_gap_eV": 0.0, "magnetic_order": "ferromagnetic", "net_spin_moment_μB_per_formula_unit": 37.66, "largest_atomic_spin_moment_μB": 7.19}, "measured": ["Measured at an unlisted temperature: a = 8.513 Å and c = 6.421 Å (Journal of Solid State Chemistry 177, 415, 2004; COD 1533596). The relaxed volume is 3.5% larger. In the measured cell, the relaxed fractional coordinates put every atom within 0.15 Å of its measured place."], "notes_on_the_results": {"notes": ["Relaxed Gd₅Si₃: space group P6_3/mcm, 16 atoms in the primitive cell, 26.08 Å³ per atom, 6.93 g/cm³", "Neighbours: Gd1 has 6 Si at 3.13 Å and 8 Gd (2 at 3.22 and 6 at 3.63 Å). Gd2 has 5 Si (2 at 2.95, 1 at 3.07 and 2 at 3.40 Å) and 4 Gd at 3.63 Å. Si has 9 Gd at 2.95 to 3.40 Å. The shortest Si–Si distance is 3.77 Å.", "Formation energy: −0.665 eV per atom, from ferromagnetic hcp Gd (space group P6_3/mmc) and Si (space group Fd-3m).", "Magnetism: ferromagnetic, with a net moment of 37.66 μB per formula unit (μ₀M = 2.104 T). The moments within atomic spheres, whose radii are about 0.4 of each atom's shortest bond and so grow with it, are Gd1 7.19, Gd2 7.14, Si −0.09 μB.", "This is the lowest state found from ten collinear starts. On the structure relaxed from parallel spins, rougher runs with fewer k-points give the states these energies in meV per Gd, by the share of pairs that are opposed: parallel, 0; none of Gd1–Gd1 at 3.22 Å, 1/3 of Gd1–Gd2 at 3.63 Å and 2/3 of Gd2–Gd2 at 3.88 Å, +31; half of Gd1–Gd1 at 3.22 Å, 1/4 of Gd1–Gd2 at 3.63 Å and 2/3 of Gd2–Gd2 at 3.88 Å, +37; all of Gd1–Gd1 at 3.22 Å, half of Gd1–Gd2 at 3.63 Å and none of Gd2–Gd2 at 3.88 Å, +38. With each relaxed and with the full k-points, the best other state lies 26 meV per Gd higher. The list leaves out further states, from +39 up.", "Band gap (revPBE): none, so it is a metal. The density of states at the Fermi level, averaged over about 0.1 eV, is 0.58 per eV per atom. Its spin polarisation is 22%, in favour of the majority spin."]}, "run_times": {"this_calculation": ["revPBE single point, 7 runs (16 atoms, spin-polarised): from 18 s to 38 s (both of those: 96 k-points, light settings) on 4 vCPUs (AMD EPYC), summing to 2.9 min.", "revPBE single point, 6 runs (spin-polarised): from 15 s (32 atoms, 48 k-points, light settings) to 36 s (16 atoms, 252 k-points) on 16 vCPUs, summing to 2.5 min.", "revPBE relaxation, 2 runs (16 atoms, 150 k-points, spin-polarised): 22 s (6 steps) and 51 s (7 steps) on 16 vCPUs (AMD EPYC).", "revPBE single point with band energies, 2 runs (16 atoms, 288 k-points, bands at 68 k-points, spin-polarised): 29 to 34 s each on 16 vCPUs (AMD EPYC).", "Together these used 89 vCPU-minutes."]}}